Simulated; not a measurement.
{"formula": "LaMg3Pt2", "space_group": "Immm", "property": "optical response and colour of a metal", "method": {"name": "r²SCAN", "program": "dft", "known_error": "In our tests on 21 metals, its reflectance near 633 nm missed the measured one by 4 percentage points in the median, but by 19 to 28 in copper, TiN and AuAl₂, and in an earlier test by 38 in VN."}, "notes": ["The spectrum is that of independent particles, without local fields or spin–orbit coupling. The free electrons' damping isn't calculated, but taken as 0.1 eV. The transitions between bands are smeared by 0.1 eV, and their lifetimes, which would smooth peaks and dips, are left out.", "A reflectance is a flat surface's at normal incidence, and the colour is that of its mirror reflection in daylight. They and ε are means over polarisations. The film is free-standing and has that mean ε, and the sunlight is AM1.5G. The sphere is far smaller than the wavelength, and a value for a range is a mean over photon energy.", "r²SCAN misplaces the f levels of La, so the transitions from or to them are unreliable.", "The lowest plasmon is taken as the first energy at which ε₁ rises through zero with an ε₂ under 2, or under 5 if that zero is sharp. The strongest peak of energy loss can lie far higher. Over 8 eV ε₁ often grazes zero, so the plasmon can be many eV wide, and another zero could have counted. Its energy hasn't been tested against measurement."], "values": {"unscreened_plasma_energy_of_free_electrons_eV": 3.58, "least_unscreened_plasma_energy_over_polarisations_eV": 2.6, "polarisation_of_plasmon_and_onset": "along a", "lowest_plasmon_eV": 11.71, "interband_onset_eV": null, "reflectance_percent": {"450 nm": 48, "550 nm": 57, "633 nm": 62, "650 nm": 64}, "permittivity_at_633_nm": {"ε1": -7.7, "ε2": 12}, "interband_ε2": {"0.5 eV": 94, "0.75 eV": 71, "1 eV": 45, "1.25 eV": 30, "1.5 eV": 20, "2 eV": 12, "3 eV": 9.1, "5 eV": 5.5}, "plasmonic_quality_−ε1/ε2_at_633_nm": 0.64, "colour_CIELAB": {"L*": 80, "a*": 1, "b*": 9, "C*": 9}, "sunlight_absorbed_by_an_opaque_piece_percent": 34, "daylight_through_a_10_nm_film_percent": 36, "width_of_hyperbolic_range_eV": 0.0, "absorption_of_a_small_sphere_in_water_um2_per_um3": {"400 to 700 nm": 24, "700 to 1350 nm": 4.3}, "mean_interband_ε2_from_800_to_2500_nm": 50}, "structure": {"cell": {"a": 4.05, "b": 9.25, "c": 13.853}, "sites": [["La", "4i", 0, 0, 0.1339], ["Mg", "4g", 0, 0.345, 0], ["Mg", "8l", 0, 0.1859, 0.3383], ["Pt", "4h", 0, 0.3456, 0.5], ["Pt", "4j", 0.5, 0, 0.3127]], "relaxed_in": "r²SCAN", "starting_structure": "a calculated one from the Alexandria database"}, "ground_state": {"method": "r²SCAN", "program": "dft", "energy_above_hull_meV_per_atom": 88, "magnetic_order": "none"}, "notes_on_the_results": {"notes": ["The free electrons' plasma energy is 3.58 eV (4.4 along a, 3.5 along b and 2.6 along c). The plasmon is given for light polarised along a, where the crystal conducts best. With the transitions between bands, the lowest plasmon lies at 11.71 eV, where that polarisation's ε₁ rises through zero and ε₂, with the free electrons' part, is 1.1.", "For light polarised along a, the ε₂ of the transitions between bands is already over 1 at 0.3 eV, the lowest energy that is looked at, so no onset is given. A clear window, in which it stays under 1 just above the plasmon, is looked for only where the plasmon lies under 5 eV.", "At 633 nm, depending on the polarisation, it reflects 65% along a, 63% along b and 60% along c, a contrast of 5 points.", "The absorption of a small sphere of it in water has no strong, clear peak between 0.5 and 5 eV, but rises to 83 μm² per μm³ by 5 eV. The sphere's plasmon needs ε₁ near −3.5 and a small ε₂.", "From 3.16 eV to 3.49 eV, ε₁ is negative for one polarisation and positive for another, and that is the widest of several such stretches. But to count as hyperbolic it has to be larger in size than ε₂ in both, and no such range is 0.05 eV wide. Within that stretch it comes nearest at 3.28 eV, where ε is −1.4 + 11i along a, −3.2 + 7.6i along b and 0.85 + 9.2i along c."]}, "run_times": {"this_property": ["r²SCAN single point with independent-particle optics (12 atoms, 288 k-points, 144-point k-mesh for the optics, 197 bands, k·p interpolation between the k-points): 3.6 min on 4 vCPUs (Intel Xeon)."]}}